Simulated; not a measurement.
{"formula": "YCuO2", "space_group": "P6_3/mmc", "property": "elastic stiffness", "method": {"name": "r²SCAN, from the stresses under strains of about 1% with the atoms relaxed, at 0 K", "program": "dft", "known_error": "In our tests of r²SCAN on semiconductors and insulators without moments, the bulk modulus was typically 6% from the measured one (167 crystals), and the shear modulus 4%, mostly too high (57)."}, "notes": ["The constants are the independent ones, in Voigt's notation, with x along a and y in the plane of a and b.", "The first three moduli are a polycrystal's, as Hill's means of Reuss's and Voigt's bounds, and they give the sound speeds and the Debye temperature. The hydrostatic bulk modulus is a single crystal's, in the limit of zero pressure. The minimum conductivity is Cahill's estimate of what vibrations alone would carry in the same solid fully disordered, at high temperature, and isn't the crystal's.", "An elastically stable crystal can still have unstable vibrations.", "The remaining notes are on the crystal's structure and ground state.", "r²SCAN binds monovalent Cu in oxides too weakly against divalent Cu and the metal, by about 0.1 eV for each Cu atom in our test against measurement. So it makes Cu₂O unstable against CuO and Cu, though the real one is stable.", "r²SCAN puts Cu's and Ag's filled d levels too high, so such a compound's gap is typically 0.8 to 1.5 eV too narrow, and can close."], "caution": "Some of these results are doubtful; see the notes after them.", "structure": {"cell": {"a": 3.533, "c": 11.329}, "sites": [["Y", "2a", 0, 0, 0], ["Cu", "2c", "1/3", "2/3", 0.25], ["O", "4f", "1/3", "2/3", 0.0904]], "relaxed_in": "r²SCAN", "starting_structure": "a calculated one from the Materials Project"}, "values": {"bulk_modulus_GPa": 128, "shear_modulus_GPa": 36.3, "young_modulus_GPa": 99.4, "poisson_ratio": 0.37, "elastically_stable": true, "elastic_constants_GPa": {"C11": 191, "C12": 68.6, "C13": 93.3, "C33": 288, "C44": 14.3}, "density_g_per_cm3": 5.0, "hydrostatic_bulk_modulus_GPa": 124, "bulk_modulus_bounds_GPa": [124, 131], "shear_modulus_bounds_GPa": [26.9, 45.7], "universal_anisotropy_index": 3.5, "bulk_over_shear_modulus": 3.52, "young_moduli_along_x_y_z_GPa": [152, 152, 221], "linear_compressibilities_along_x_y_z_per_TPa": [3.39, 3.39, 1.28], "longitudinal_sound_speed_km_per_s": 5.93, "transverse_sound_speed_km_per_s": 2.69, "mean_sound_speed_km_per_s": 3.04, "debye_temperature_K": 364, "minimum_lattice_thermal_conductivity_W_per_m_K": 1.0}, "ground_state": {"method": "r²SCAN", "program": "dft", "energy_above_hull_meV_per_atom": 20, "magnetic_order": "none"}, "notes_on_the_results": {"notes": ["The crystal is so anisotropic that its polycrystal's shear modulus, and what follows from that, is only a rough guide."]}, "run_times": {"this_property": ["r²SCAN relaxation in a fixed cell for the elastic constants, 3 runs (8 atoms, 192 k-points): from 4 s (1 step) to 7 s (3 steps) on 4 vCPUs (AMD EPYC), summing to 18 s.", "r²SCAN relaxation in a fixed cell for the elastic constants, 2 runs (8 atoms, 192 k-points, 4 steps): 8 to 19 s each on 16 vCPUs (AMD EPYC).", "Together these used 8.4 vCPU-minutes."]}}